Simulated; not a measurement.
{"formula": "CaZn2P2", "space_group": "P-3m1", "property": "the gap in a hybrid whose share of exact exchange follows the crystal's screening", "method": {"name": "a dielectric-dependent hybrid, starting from the crystal as relaxed in r²SCAN", "program": "dft", "run_in": "DD-r²SCANH with spin–orbit coupling", "in_general": "DD-r²SCANH is r²SCAN with a share 1/ε∞ of exact exchange at every range. Elements beyond Ni bring spin–orbit coupling, except beside some lanthanides. Zero-point motion, narrowing wide gaps by up to 1 eV, is omitted. Allowing for both, over 39 solids (Riemelmoser et al., 2026, Nat. Commun. 17, 8323) its mean error was 0.1 eV for gaps under 4.5 eV and 0.4 above. HSE06 rivals it only below 2 eV. The DFT code gives the permittivity and the levels, and our own scripts find the band edges among them.", "caveats": ["This hybrid has no fitted number, but its authors chose r²SCAN as its base by agreement with measured band gaps, and this crystal may have been among those compared."]}, "notes": ["The DFT code calculated the crystal as relaxed in r²SCAN, with no atom moved, in the dielectric-dependent hybrid DD-r²SCANH, which here is r²SCAN with 10.4% exact exchange at every range."], "structure": {"cell": {"a": 4.013, "c": 6.812}, "sites": [["Ca", "1a", 0, 0, 0], ["Zn", "2d", "1/3", "2/3", 0.3668], ["P", "2d", "1/3", "2/3", 0.7367]], "relaxed_in": "r²SCAN", "starting_structure": "a measured one from the Crystallography Open Database"}, "values": {"band_gap_by_DD-r²SCANH_in_eV": 1.6, "excess_of_the_least_direct_gap_over_the_band_gap_by_DD-r²SCANH_in_eV": 0.37, "electronic_permittivity_by_r²SCAN": 9.64}, "notes_on_the_results": {"notes": ["That share is the inverse of the electronic permittivity, which by perturbation theory in r²SCAN is 9.64, the mean of the principal values 9.37, 9.78 and 9.78.", "Band gap in DD-r²SCANH, with spin–orbit coupling: 1.60 eV, indirect, from Γ to M. The least direct gap is 1.98 eV, at Γ. Without the coupling the band gap is 1.62 eV."]}, "run_times": {"this_calculation": ["r²SCAN DFPT permittivity and Born charges with their ground state (5 atoms, 288 k-points, further k-points of its own for the field's response): 38 s on 4 vCPUs (AMD EPYC).", "r²SCAN-based global hybrid single point with band energies (5 atoms, 196 k-points, bands at 3 k-points): 20 s on 16 vCPUs (AMD EPYC).", "r²SCAN+SOC single point with band energies (5 atoms, 75 k-points, with a search for the band edges over many further k-points): 4 s on 16 vCPUs (AMD EPYC).", "r²SCAN-based global hybrid+SOC single point with band energies (5 atoms, 196 k-points, bands at 1 k-point): 77 s on 16 vCPUs (AMD EPYC).", "Together these used 29 vCPU-minutes."]}}